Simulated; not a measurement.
{"formula": "TlSmS2", "space_group": "R-3m", "property": "band gap", "method": {"name": "HSE06, without phonons or spin–orbit coupling, but for the values that name the coupling", "program": "our DFT code", "known_error": "In our tests on six semiconductors with 4f electrons in the core, HSE06's gap was narrower than the measured one, mostly an edge of absorption, by 0.35 eV on average and by up to 0.6."}, "notes": ["Real 4f levels can lie within the gap, and absorb light below it.", "Coordinates of k are in the reciprocal axes of the conventional cell.", "The remaining notes are on the crystal's structure and ground state.", "Sm is calculated as trivalent, with its 4f electrons held in the core, so their moment and levels are left out. Its PAW file is pslibrary's, regenerated with an added f projector that was set by agreement with VASP.", "The ground state's values with spin–orbit coupling are our DFT code's without it, plus the changes that VASP finds in r²SCAN, since our DFT code can't add it with our PAW files that hold 4f electrons in the core."], "values": {"band_gap_eV": 2.19, "gap_type": "indirect", "valence_top_at": "zone-boundary point k = (0, 0, 1.5)", "conduction_bottom_at": "zone-boundary point k = (0, 0.5, 1)", "least_direct_gap_eV": 3.08, "least_direct_gap_at": "zone-boundary point k = (0, 0, 1.5)", "band_gap_with_spin_orbit_eV": 2.18, "least_direct_gap_with_spin_orbit_eV": 3.06}, "structure": {"cell": {"a": 4.081, "c": 22.326}, "sites": [["Tl", "3a", 0, 0, 0], ["Sm", "3b", 0, 0, 0.5], ["S", "6c", 0, 0, 0.2349]], "relaxed_in": "r²SCAN+rVV10", "starting_structure": "a calculated one from the Materials Project"}, "ground_state": {"method": "r²SCAN+rVV10", "program": "our DFT code", "energy_above_hull_meV_per_atom": 0, "band_gap_eV": 1.77, "band_gap_with_spin_orbit_eV": 1.76, "magnetic_order_without_4f_moments": "none"}, "notes_on_the_results": {"notes": ["The gap with spin–orbit coupling is HSE06's, less the 0.01 eV that the coupling takes from the gap in VASP's r²SCAN on this structure. That is only an estimate. The least direct gap with it is estimated in the same way. The coupling can't be added in our DFT code, since our PAW files with 4f electrons in the core are only scalar-relativistic."]}, "run_times": {"this_property": ["Our DFT code, HSE06 single point with band energies, 2 runs (4 atoms, 100 k-points): 28 s (bands at 3 k-points) and 33 s (bands at 1 k-point) on 16 vCPUs (Intel Xeon)."]}}